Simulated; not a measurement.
{"formula": "Ti3TaC4", "space_group": "Cmmm", "property": "vacancy", "of": {"defect": "Ti vacancy", "site": ["Ti", "4f", 0.25, 0.25, 0.5], "charge": 0}, "method": {"name": "r²SCAN supercell, relaxed in a fixed cell", "program": "dft", "known_error": "In 25 pure metals the vacancy's energy was 0.3 eV from the measured one on average and up to 1.1 eV off; no alloy or metallic compound was checked, and of magnetic compounds only two oxides, whose O vacancies were 0.3 and 0.9 eV too high."}, "notes": ["It is in a supercell of 72 atoms that repeats every 9.3 Å.", "In the compound the chemical potential of Ti is at most its element's, and wherever it is lower, the vacancy costs less by as much.", "An element's sites are numbered in the order in which the structure lists them.", "The values leave out spin–orbit coupling."], "values": {"formation_energy_with_its_atom_put_in_its_element_eV": 7.44, "the_same_with_no_atom_moved_eV": 8.04, "may_be_far_lower_in_a_larger_supercell": true, "element_as": "ω-Ti (space group P6/mmm, lower in r²SCAN than its usual form)", "change_of_net_moment_muB": 0.0}, "structure": {"cell": {"a": 6.172, "b": 8.722, "c": 3.09}, "sites": [["Ti", "2a", 0, 0, 0], ["Ti", "4f", 0.25, 0.25, 0.5], ["Ta", "2b", 0.5, 0, 0], ["C", "4h", 0.2478, 0, 0.5], ["C", "4i", 0, 0.249, 0]], "relaxed_in": "r²SCAN", "starting_structure": "a calculated one from the Alexandria database"}, "ground_state": {"method": "r²SCAN", "program": "dft", "energy_above_hull_meV_per_atom": 3, "magnetic_order": "none"}, "notes_on_the_results": {"notes": ["Of the sites that DFT relaxed, the cheapest is Ti2.", "Relaxing moves the nearest atoms: 6 C by 0.08 Å outwards.", "A learned potential (PET-OMat) gave DFT its first guesses, and found no other low minimum by pushing the atoms around this vacancy. Seven further starting structures for DFT had two opposite C inside the vacancy as a dimer, which published calculations find lowest in rock-salt carbides of Ti, Zr, Hf and V, though not of Nb or Ta (Smirnova et al., arXiv:2310.04841). Those gave no lower form. In our tests on two such carbides, the dimer fell by 1.6 and 1.9 eV against the symmetric vacancy between supercells of 64 and 216 atoms. So a lone vacancy may cost less than it does here, and dimers in unlike supercells can't be compared closely. Also relaxed: Ti2 from a starting structure with a dimer, 0.28 eV higher (its largest move is C's 2.32 Å and its shortest new contact is C–C at 1.48 Å); Ti1 from its first guess, 0.35 eV higher (its largest move is C's 0.07 Å); Ti1 from a starting structure with a dimer, 0.47 eV higher (its largest move is C's 2.31 Å and its shortest new contact is C–C at 1.49 Å); Ti2 from a starting structure with a dimer, 0.56 eV higher; Ti2 from a starting structure with a dimer, 0.64 eV higher; Ti1 from a starting structure with a dimer, 0.67 eV higher; Ti2 from a starting structure with a dimer, 0.86 eV higher; Ti1 from a starting structure with a dimer, 1.02 eV higher. That comparison is only on the relaxation's coarser k-points."]}, "run_times": {"this_property": ["The learned potential PET-OMat, relaxations of a supercell with a vacancy (71 atoms, 2 defect positions): 41 s on 16 vCPUs (AMD EPYC).", "r²SCAN relaxation in a fixed cell, 10 runs (3×3×3 k-mesh): from 34 s (71 atoms, 4 steps) to 57 s (71 atoms, 6 steps) on 16 vCPUs (AMD EPYC), summing to 7.2 min.", "r²SCAN single point, 22 runs: from 23 s (71 atoms, 3×3×3 k-mesh) to 3.7 min (71 atoms, 245 k-points) on 16 vCPUs (AMD EPYC), summing to 21 min.", "r²SCAN single point (8 atoms, 243 k-points): 16 s on 4 vCPUs (AMD EPYC).", "Together these used 7.7 vCPU-hours.", "Its runs, timed or not, include those on the perfect crystal, but not any shared ones behind its element's energy."]}}